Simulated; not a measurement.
{"formula": "Rb3GdBr6", "space_group": "C2", "property": "relaxed structure and formation energy", "method": {"name": "r²SCAN+rVV10", "program": "dft"}, "notes": ["A learned potential took the relaxation's first steps, and DFT finished it. No distortion of lower symmetry was looked for, except any that an order of spins or orbitals brings, so the crystal may be unstable against one.", "The hull is built from a list of measured and predicted phases of these elements, in the same method. Most of those were relaxed by a learned potential and then loosely by DFT, which in a few left the potential's cell as it was.", "A label such as Rb1 counts that element's sites, in the structure's order.", "Our list of phases has no other structure of this formula, so none was compared.", "The gap of a halide in r²SCAN+rVV10 is typically 25 to 35% too narrow, by our tests.", "r²SCAN+rVV10 can choose the wrong magnetic order, or give one to a crystal that really has none."], "caution": "Some of these results are doubtful; see the notes after them.", "values": {"formation_energy_eV_per_atom": -2.019, "energy_above_hull_meV_per_atom": 70, "cohesive_energy_eV_per_atom": 3.59, "band_gap_eV": 3.72, "gap_is_direct": true, "least_direct_gap_eV": 3.72, "density_g_per_cm3": 3.44, "volume_Å3_per_atom": 43.14, "magnetic_order": "ferromagnetic", "kind_of_order_is_decided_in_this_method": false, "net_moment_μB_per_formula_unit": 7.0, "dimensions_of_bonding": 3, "is_polar": true, "nearest_neighbours_Å": {"Gd–Br": 2.83, "Rb–Br": 3.37}, "neighbours": {"Rb1 and Rb2": "6 Br at 3.37 to 3.42 Å [RbBr₆ octahedron, angles 72 to 103°]", "Rb3": "6 Br (4 at 3.40 and 2 at 3.47 Å) [RbBr₆ octahedron, angles 72 to 99°]", "Gd": "6 Br (2 at 2.83, 2 at 2.84 and 2 at 2.85 Å) [GdBr₆ octahedron]", "Br1, Br2 and Br3": "1 Gd at 2.83 to 2.85 Å and 3 Rb at 3.37 to 3.47 Å"}, "lowest_mixture_of_other_formulas": [{"formula": "Rb2GdBr5", "space_group": "Pnma", "share_of_atoms": 0.8, "formation_energy_eV_per_atom": -2.115, "structure_is_by_analogy": true}, {"formula": "RbBr", "space_group": "Pm-3m", "share_of_atoms": 0.2, "formation_energy_eV_per_atom": -1.985, "structure_is_from": "the Materials Project"}], "energy_above_that_mixture_meV_per_atom": 70}, "structure": {"cell": {"a": 8.381, "b": 13.874, "c": 7.948, "beta": 110.99}, "sites": [["Rb", "2a", 0, 0, 0], ["Rb", "2a", 0, 0.3196, 0], ["Rb", "2b", 0, 0.8457, 0.5], ["Gd", "2a", 0, 0.6556, 0], ["Br", "4c", 0.1944, 0.6588, 0.7731], ["Br", "4c", 0.2142, 0.8013, 0.2166], ["Br", "4c", 0.2212, 0.5128, 0.2204]], "relaxed_in": "r²SCAN+rVV10", "before_relaxation": {"source": "a calculated one, made by putting other elements into a structure from the Materials Project or the Crystallography Open Database and relaxing it with the learned potential PET-OMat", "space_group": "C2", "cell": {"a": 8.51, "b": 14.369, "c": 8.278, "beta": 110.83}, "sites": [["Rb", "2a", 0, 0, 0], ["Rb", "2a", 0, 0.3254, 0], ["Rb", "2b", 0, 0.8367, 0.5], ["Gd", "2a", 0, 0.6568, 0], ["Br", "4c", 0.2012, 0.6625, 0.7882], ["Br", "4c", 0.2057, 0.8004, 0.2113], ["Br", "4c", 0.2168, 0.5167, 0.2126]]}}, "notes_on_the_results": {"notes": ["The formation energy is relative to bcc Rb, ferromagnetic hcp Gd and solid Br₂.", "The RbBr in the mixture lies 3 meV per atom below its usual form, which is in space group Fm-3m (COD 9009737).", "The magnetic order is undecided, since the lowest states are too close to rank with confidence. The spins lie 7.9 Å or more apart and hardly couple, so they would be paramagnetic at all but the lowest temperatures.", "The band gap is direct, at the zone-boundary point k = (0.5, 0.5, −0.5). Both edges of the gap belong to the minority spin. The conduction bands are as low at the zone-boundary point k = (0, 1, 0.5), to within 0.01 eV. Here k is in the reciprocal axes of the conventional cell."], "on_the_method": {"known_error": "On compounds with a large volume per atom in our tests, it missed measured formation enthalpies by 0.06 eV per atom and volumes by 1.7% on average. Its competing phases and elements may have used any of our builds. Put on one zero, their energies agreed within 0.13 meV per atom in nine of ten, but about one magnetic run in fifty ended in another state."}}, "run_times": {"relaxation_and_ground_state": ["r²SCAN+rVV10 single point, 6 runs (10 atoms, spin-polarised): from 20 s (3×3×3 k-mesh) to 34 s (36 k-points, light settings) on 4 vCPUs (Intel Xeon), summing to 2.6 min.", "r²SCAN+rVV10 single point, 5 runs (20 atoms, spin-polarised, light settings): from 7 s (12 k-points) to 26 s (18 k-points) on 16 vCPUs, summing to 69 s.", "r²SCAN+rVV10 relaxation, 2 runs (10 atoms, spin-polarised): 53 s (3×3×3 k-mesh, 6 steps) and 89 s (96 k-points, 2 steps) on 4 vCPUs (Intel Xeon).", "r²SCAN+rVV10 relaxation (10 atoms, 96 k-points, spin-polarised, 2 steps): 3 s on one H100 GPU.", "r²SCAN+rVV10 relaxation (20 atoms, 48 k-points, spin-polarised, 2 steps): 12 s on 16 vCPUs (AMD EPYC 9R45).", "r²SCAN+rVV10 single point with band energies, 2 runs (10 atoms, 96 k-points, spin-polarised): 1.8 min (bands at 67 k-points) and 1.8 min (bands at 56 k-points) on 4 vCPUs (Intel Xeon 6975P-C).", "Together these used 56 vCPU-minutes and 3 s of an H100."]}}